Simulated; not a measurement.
{"formula": "AuGeTe3", "space_group": "C2/m", "property": "optical response and colour of a metal", "method": {"name": "r²SCAN+rVV10", "program": "dft", "known_error": "In our tests on 21 metals, its reflectance near 633 nm missed the measured one by 4 percentage points in the median, but by 19 to 28 in copper, TiN and AuAl₂, and in an earlier test by 38 in VN."}, "notes": ["The spectrum is that of independent particles, without local fields or spin–orbit coupling. The free electrons' damping isn't calculated, but taken as 0.1 eV. The transitions between bands are smeared by 0.1 eV, and their lifetimes, which would smooth peaks and dips, are left out.", "A reflectance is a flat surface's at normal incidence, and the colour is that of its mirror reflection in daylight. They and ε are means over polarisations. The film is free-standing and has that mean ε, and the sunlight is AM1.5G. The sphere is far smaller than the wavelength, and a value for a range is a mean over photon energy. The dip is the lowest clear local minimum from 390 to 750 nm, and its place is only rough.", "r²SCAN+rVV10 puts the filled d bands of Au too high, so any transitions from them begin too low, in a true metal by some tenths of an eV. Local fields would change ε most for light polarised perpendicular to its layers.", "The lowest plasmon is taken as the first energy at which ε₁ rises through zero with an ε₂ under 2, or under 5 if that zero is sharp. The strongest peak of energy loss can lie far higher. Over 8 eV ε₁ often grazes zero, so the plasmon can be many eV wide, and another zero could have counted. Its energy hasn't been tested against measurement."], "structure": {"cell": {"a": 14.225, "b": 4.039, "c": 10.725, "beta": 95.62}, "sites": [["Au", "4i", 0.1348, 0, 0.3848], ["Ge", "4i", 0.4333, 0, 0.2191], ["Te", "4i", 0.1349, 0, 0.9195], ["Te", "4i", 0.3624, 0, 0.4433], ["Te", "4i", 0.3813, 0, 0.7826]], "relaxed_in": "r²SCAN+rVV10", "starting_structure": "a calculated one from the Alexandria database"}, "values": {"unscreened_plasma_energy_of_free_electrons_eV": 2.5, "least_unscreened_plasma_energy_over_polarisations_eV": 1.12, "polarisation_of_plasmon_and_onset": "in the direction in which the crystal conducts best", "lowest_plasmon_eV": 16.04, "interband_onset_eV": null, "reflectance_percent": {"450 nm": 38, "550 nm": 40, "633 nm": 46, "650 nm": 46}, "permittivity_at_633_nm": {"ε1": 3.9, "ε2": 16}, "dip_in_reflectance": {"wavelength_nm": 400, "reflectance_percent": 35}, "interband_ε2": {"0.5 eV": 9.1, "0.75 eV": 11, "1 eV": 16, "1.25 eV": 16, "1.5 eV": 17, "2 eV": 15, "3 eV": 8.8, "5 eV": 9.0}, "colour_CIELAB": {"L*": 70, "a*": 4, "b*": 4, "C*": 6}, "sunlight_absorbed_by_an_opaque_piece_percent": 57, "daylight_through_a_10_nm_film_percent": 35, "width_of_hyperbolic_range_eV": 0.12, "absorption_of_a_small_sphere_in_water_um2_per_um3": {"400 to 700 nm": 15, "700 to 1350 nm": 4.9}, "mean_interband_ε2_from_800_to_2500_nm": 14}, "ground_state": {"method": "r²SCAN+rVV10", "program": "dft", "energy_above_hull_meV_per_atom": 67, "magnetic_order": "none"}, "notes_on_the_results": {"notes": ["The free electrons' plasma energy is 2.50 eV (3.2 along b, 2.7 along c and 1.1 perpendicular to the bc plane). The plasmon is given for light polarised in the direction in which the crystal conducts best. That polarisation's ε₁ first rises through zero at 0.61 eV, but with an ε₂ of 12 that is too damped to count as a plasmon. The lowest zero that is sharp, or has little loss, is the plasmon at 16.04 eV.", "Up to 8 eV, the mean ε₂ of the transitions between bands has local peaks of 17 at 1.4 eV and 11 at 4.4 eV. For light polarised in the direction in which the crystal conducts best, the ε₂ of the transitions between bands is already over 1 at 0.3 eV, the lowest energy that is looked at, so no onset is given. A clear window, in which it stays under 1 just above the plasmon, is looked for only where the plasmon lies under 5 eV.", "At 633 nm, by axis, ε is 0.99 + 24i at 11° from c, 1.6 + 12i along b and 9.0 + 11i at 17° from a. Depending on the polarisation, the reflectance runs from 38 to 56%, a contrast of 18 points.", "The absorption of a small sphere of it in water has no strong, clear peak between 0.5 and 5 eV, but rises to 54 μm² per μm³ by 5 eV. The sphere's plasmon needs ε₁ near −3.5 and a small ε₂.", "From 0.35 eV to 0.47 eV the crystal is hyperbolic: ε₁ is negative for one polarisation and positive for another, and in both larger in size than ε₂. The loss matters least at 0.40 eV, where ε is −33 + 21i along b and 12 + 11i at 9° from a. Its lower end is set by the positive ε₁, and just beyond it ε is 9.9 + 9.9i at 4° from a. Its upper end is set by the positive ε₁, and just beyond it ε is 13 + 13i at 18° from a."]}, "run_times": {"this_property": ["r²SCAN+rVV10 single point with independent-particle optics (10 atoms, 225 k-points, 165 bands, k·p interpolation between the k-points): 36 s on 16 vCPUs (AMD EPYC)."]}}